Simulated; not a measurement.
{"formula": "Na4HF3", "space_group": "Pm-3m", "property": "spin–orbit splittings at the band edges", "method": {"name": "r²SCAN with spin–orbit coupling", "program": "dft", "known_error": "In our tests on 11 semiconductors with no atom heavier than tellurium, r²SCAN's split-off energies were typically 5% under the measured ones (in Carrier and Wei, arXiv:cond-mat/0403409), while its gaps are usually too narrow, and its spin splittings have had only one test against measurement (Sakano et al., arXiv:1205.3005)."}, "notes": ["The bands, and so the gap, were made self-consistent with spin–orbit coupling, with no atom moved.", "The crystal has an inversion, which with time reversal keeps every level twofold, so no band's spins are split.", "The remaining notes are on the crystal's structure and ground state.", "The gap in r²SCAN is typically 20 to 30% too narrow, by our tests."], "structure": {"cell": {"a": 4.631}, "sites": [["Na", "1a", 0, 0, 0], ["Na", "3c", 0, 0.5, 0.5], ["H", "1b", 0.5, 0.5, 0.5], ["F", "3d", 0.5, 0, 0]], "relaxed_in": "r²SCAN", "starting_structure": "a calculated one from the Alexandria database"}, "values": {"r²SCAN_gap_without_the_coupling_eV": 6.02, "r²SCAN_gap_with_the_coupling_eV": 6.02, "valence_top_at": "M", "conduction_bottom_at": "X", "valence_spin_splitting_meV": 0, "valence_spin_splitting_coefficient_α_eV_Å": 0, "conduction_spin_splitting_meV": 0, "conduction_spin_splitting_coefficient_α_eV_Å": 0}, "ground_state": {"method": "r²SCAN", "program": "dft", "energy_above_hull_meV_per_atom": 5, "magnetic_order": "none"}, "notes_on_the_results": {"notes": ["Without the coupling, neither edge is a threefold level that lies clear of the other bands, so no split-off energy is given."]}, "run_times": {"this_property": ["r²SCAN+SOC single point with band energies (8 atoms, 5×5×5 k-mesh, with a search for the band edges over many further k-points): 5 s on 16 vCPUs (Intel Xeon)."]}}